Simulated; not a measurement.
{"formula": "Sc3Cu2In", "space_group": "P4/mmm", "property": "electric field gradients and quadrupole couplings", "method": {"name": "r²SCAN", "program": "dft", "known_error": "In our tests on 74 crystals, 83 quadrupole couplings of various elements lay typically 10% from the measured ones, and within 25% four times in five, though small ones can be far off."}, "notes": ["The gradients are for atoms at rest. Vzz is the tensor's principal value of largest size. A coupling is the size of eQVzz/h, for the isotope's tabulated quadrupole moment Q (Stone, IAEA, INDC(NDS)-0833, 2021). A site's number counts its element's sites in the structure's order.", "Spin–orbit coupling is left out, which can move the gradients at and beside In. In our tests it moved some heavy elements' by next to nothing, and Bi's in Bi₂Se₃ by over half."], "caution": "Some of these results are doubtful; see the notes after them.", "values": {"sites": {"Sc1": {"Vzz_1e21_V_per_m2": -0.09, "asymmetry": 0.0, "isotope": "45Sc", "quadrupole_coupling_size_MHz": 0.457, "highest_NQR_line_MHz": 0.098}, "Sc2": {"Vzz_1e21_V_per_m2": 0.38, "asymmetry": 0.0, "isotope": "45Sc", "quadrupole_coupling_size_MHz": 2.03, "highest_NQR_line_MHz": 0.436}, "Cu": {"Vzz_1e21_V_per_m2": 1.19, "asymmetry": 0.0, "Vzz_axis": "along c", "isotope": "63Cu", "quadrupole_coupling_size_MHz": 6.35, "highest_NQR_line_MHz": 3.18}, "In": {"Vzz_1e21_V_per_m2": -7.17, "asymmetry": 0.0, "isotope": "115In", "quadrupole_coupling_size_MHz": 134, "highest_NQR_line_MHz": 22.3}}}, "structure": {"cell": {"a": 3.278, "c": 10.472}, "sites": [["Sc", "1a", 0, 0, 0], ["Sc", "2g", 0, 0, 0.3031], ["Cu", "2h", 0.5, 0.5, 0.1528], ["In", "1d", 0.5, 0.5, 0.5]], "relaxed_in": "r²SCAN", "starting_structure": "a calculated one from the Alexandria database"}, "ground_state": {"method": "r²SCAN", "program": "dft", "energy_above_hull_meV_per_atom": 21, "magnetic_order": "none"}, "notes_on_the_results": {"notes": ["By Löwdin's projections, Cu's d orbitals hold 9.68 electrons, and dxy + dx²−y² − (dxz + dyz)/2 − dz² is −0.01, with z along the axis of Vzz. These counts move charge from anions to cations, so they compare only between sites with like neighbours, and to about 0.03 electron. A positive imbalance makes Vzz more positive, but uneven p orbitals, which aren't counted, often outweigh it.", "At Sc1, Sc2 and In, a coarser mesh of k-points may change the gradient by up to a quarter, or by 0.04 × 10²¹ V/m² where it is small."]}, "run_times": {"this_property": ["r²SCAN single point with electric field gradients (6 atoms, 3,528 k-points): 12 s on 16 vCPUs (AMD EPYC).", "r²SCAN single point with electric field gradients (6 atoms, 1,568 k-points): 19 s on 4 vCPUs (AMD EPYC).", "r²SCAN single point (6 atoms, 768 k-points): 17 s on 4 vCPUs (AMD EPYC).", "Together these used 5.6 vCPU-minutes."]}}